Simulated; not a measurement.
{"molecule": "BBrI", "what": "The cross section and rate for the ionisation of bromoiodoboron by electrons, with its polarisability, in the gas", "formula": "BBrI", "about": "Each species is calculated as one molecule in vacuum, in its lowest form found. Molecules are chosen to fill series, and some have never been made.", "series": ["The ions of MBrI, in the gas", "The ions of BIX, in the gas", "The ions of BBrX, in the gas", "The ions of BBrₙI, in the gas", "The ions of BBr₂₋ₙIₙ, in the gas", "The ions of BBrIₙ, in the gas"], "method": {"structure": "The lowest form found of the neutral, a doublet, from starts that the learned potential OrbMol-v2 proposed. It was relaxed in ωB97X-D3(BJ), in PySCF.", "cross_section": "The binary-encounter-Bethe (BEB) model of Kim and Rudd (Phys. Rev. A 50, 3954), a formula with no fitted constant, on the binding and kinetic energies of Hartree–Fock orbitals from PySCF 2.15.1. Those are in def2-TZVP. The level with the largest share (89%) of the orbital that ωB97X-D3(BJ)'s ion lacks is moved to ωB97M-V's vertical ionisation energy, as is any that lies above that, and the others keep Hartree–Fock's energies, which are often too deep. The rates depend strongly on those levels, so they're rougher than the peak. It's the total over all the ions that a collision gives, but leaves out excitation followed by autoionisation. Orbitals of like energies are listed together. Atoms beyond Ne have that basis uncontracted, and SBKJC core potentials, after Huo and Kim (Chem. Phys. Lett. 319, 576). Ionisation from those cores is left out.", "on_G₀W₀'s_levels": "The same sum, on ωB97X-D3(BJ)'s orbitals in that basis, with their binding energies from PySCF's G₀W₀ (density-fitted, by analytic continuation), and with no level moved. Each estimates a band of the photoelectron spectrum, without spin–orbit coupling, though beyond about 20 eV a real band often breaks up into satellites. Levels that DFT puts deeper than 40 eV only keep DFT's energies, and are marked so. A level's make-up is Löwdin's, in the free atoms' orbitals. Each spin has levels of its own, which only roughly stand for the ion's multiplets.", "dipole_and_polarisability": "ωB97M-V without its VV10 term, in PySCF, with all electrons in x2c-TZVPPall and diffuse functions. The polarisability is the electronic part alone, from the dipole in small static fields."}, "checks_against_measurements": ["On 13 measured peak cross sections of main-group molecules (etchants, CO2 and halides of Si, Ga, Ge and Sn), BEB on Hartree–Fock's levels is off by a mean of 1.54 Å² (20.6%), and it misses the limits that were set beforehand (20% in values, 50% in their differences, and 85% of those with the right sign). Its mean signed error is -9.8%, and its largest is 3.71 Å². Its differences between related molecules are 38% off, and 10 of the 11 that are clearly not zero have the right sign. On those 13, BEB on G₀W₀'s levels is off by 22.7%, and misses the limits too. On 7 more (alcohols, oxides of nitrogen and C2H2), which are too few to judge, the two are off by 12.5% and 20.6%, or 16.1% and 19.5% with a rough value for SiMe4.", "The rates, and the cross sections away from the peak, aren't checked.", "On 240 measured photoelectron bands up to 20 eV, of 50 small closed-shell molecules with no metal (matched in order), G₀W₀ is off by a mean of 0.24 eV (1.6%) and at most 1.0 eV, which passes the limit of 3% that was set beforehand. On 58 measured first bands of closed shells, many with heavy atoms, G₀W₀ is off by a mean of 0.15 eV (1.3%) and at most 0.5 eV, which passes the limit of 3% that was set beforehand. Radicals' aren't checked.", "On 16 measured polarisabilities (of hydrides, halides, three metallocenes and OsO4), ωB97M-V is off by a mean of 0.31 Å³ (3.6%), which passes the limit of 6% that was set beforehand, as do its trends. It had no case like this one, so this counts as unchecked."], "vertical_ionisation_energy_eV": {"ωB97M-V": 8.03, "PBE0-D3(BJ)": 8.18, "r²SCAN-D4": 8.2, "B2GP-PLYP-D3(BJ)": 8.03, "CCSD(T)": 8.02}, "Hartree–Fock_orbitals_[binding_eV,kinetic_eV,electrons]": [[9.2, 21.4, 1, "moved to the ionisation energy"], [10.5, 14.4, 1], [10.8, 13.8, 2], [10.8, 16.3, 1], [12.3, 16.9, 1], [12.7, 16.5, 2], [13.5, 17.8, 2], [14.0, 18.7, 1], [16.6, 22.0, 1], [17.7, 23.6, 1], [25.3, 11.6, 2], [29.3, 14.2, 2], [210.3, 297.0, 2]], "BEB_cross_section_Å²": {"10 eV": 0.285, "12 eV": 0.978, "15 eV": 2.79, "20 eV": 5.62, "30 eV": 8.84, "50 eV": 10.8, "70 eV": 10.8, "100 eV": 9.96, "200 eV": 7.32, "500 eV": 4.05, "1000 eV": 2.39}, "its_peak": {"eV": 58, "Å²": 10.9}, "BEB_rate_coefficient_for_Maxwellian_electrons_m³_per_s": {"kT = 2 eV": {"value": 5.5e-16, "with_the_methods'_highest_and_lowest_ionisation_energies": [5.2e-16, 5.5e-16]}, "kT = 3 eV": {"value": 3.7e-15, "with_the_methods'_highest_and_lowest_ionisation_energies": [3.6e-15, 3.7e-15]}, "kT = 5 eV": {"value": 2.1e-14, "with_the_methods'_highest_and_lowest_ionisation_energies": [2e-14, 2.1e-14]}, "kT = 10 eV": {"value": 9.3e-14, "with_the_methods'_highest_and_lowest_ionisation_energies": [9.2e-14, 9.3e-14]}}, "on_G₀W₀'s_levels": {"G₀W₀_levels_[binding_eV,kinetic_eV,electrons,make-up]": [[8.4, 23.1, 1, "34% B 2p, 25% I 5p"], [10.3, 15.1, 1, "78% I 5p, 20% Br 4p"], [10.5, 15.2, 2, "74% I 5p, 24% Br 4p"], [10.6, 14.3, 1, "80% I 5p"], [11.9, 16.7, 1, "66% Br 4p, 20% I 5p"], [12.2, 16.5, 2, "71% Br 4p"], [12.5, 17.0, 1, "54% Br 4p, 24% B 2p"], [13.0, 18.7, 1, "41% I 5p, 31% Br 4p"], [13.3, 18.8, 1, "40% I 5p, 33% Br 4p"], [15.7, 22.8, 1, "43% Br 4p, 23% B 2s"], [16.3, 23.8, 1, "38% Br 4p, 30% B 2s"], [22.0, 11.7, 2, "76% I 5s"], [25.2, 14.5, 2, "77% Br 4s"], [189.6, 296.6, 2, "100% B 1s", "DFT's"]], "BEB_cross_section_Å²": {"10 eV": 0.202, "12 eV": 0.983, "15 eV": 3.04, "20 eV": 6.04, "30 eV": 9.51, "50 eV": 11.6, "70 eV": 11.5, "100 eV": 10.6, "200 eV": 7.73, "500 eV": 4.26, "1000 eV": 2.52}, "its_peak": {"eV": 58, "Å²": 11.6}, "BEB_rate_coefficient_for_Maxwellian_electrons_m³_per_s": {"kT = 2 eV": 5.4e-16, "kT = 3 eV": 3.9e-15, "kT = 5 eV": 2.2e-14, "kT = 10 eV": 1e-13}, "agreement": "Its first level, at 8.38 eV, is 4% above ωB97M-V's vertical ionisation energy without its spin–orbit shift. Its peak is 7% above that on Hartree–Fock's levels, and its rate at kT = 3 eV is 4% above theirs."}, "in_ωB97M-V": {"dipole_moment_D": 0.48, "mean_polarisability_Å³": 11.0}, "atoms_in_ωB97X-D3(BJ)_Å": "B 0.000 0.000 0.000; Br 0.795 0.478 -1.627; I 0.805 -1.279 1.438", "run_times": ["ωB97X-D3(BJ) relaxations of a neutral species, with its vibrations, and its single points in four functionals and with spin–orbit coupling, and its ions at that structure, its Hartree–Fock orbitals and its dipole in small fields, in PySCF (3 atoms): 325 s on 4 vCPUs (AMD EPYC).", "ωB97X-D3(BJ) single points of a neutral and its cation, with the neutral's Hartree–Fock orbitals and G0W0 levels, in PySCF (3 atoms): 43 s on 4 vCPUs (Intel Xeon)."]}